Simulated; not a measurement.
{"formula": "MgZnSe2", "space_group": "Pmn2_1", "property": "surface energy and band edges", "of": {"face": "(0 1 0)", "terminations": ["ZnSe, with ZnSe at 1.09 Å beneath it as cut", "MgSe, with MgSe at 1.30 Å beneath it as cut"]}, "method": {"name": "r²SCAN+rVV10 on a slab, with HSE06 for the band edges that are marked so", "program": "dft", "known_error": "In our tests on ten faces, ionisation energies were on average 0.4 eV off in HSE06 and 0.8 in r²SCAN, and up to 1.1 and 1.7 too low (MgO), and seven faces' affinities 0.3 and 0.4 eV off on average, and up to 0.9 and 1.2; the surface energy is untested."}, "notes": ["The band edges are the crystal's own, and leave out the face's states in the gap, which either side may hold.", "The cut breaks 3.7 Mg–Se (2.57 Å) and 3.7 Zn–Se (2.45 Å) bonds per nm², for the two new faces together.", "The slab's two sides differ, so its energy and stress are their means, and any pair of numbers is in the order of the terminations.", "The slab is bare and stoichiometric. A learned potential (PET-OMat) chose its cut and starting positions, from which r²SCAN+rVV10 relaxed it, with its middle held. A reconstruction may have been missed.", "The remaining notes are on the crystal's structure and ground state.", "The gap in r²SCAN+rVV10 is typically 20 to 30% too narrow, by our tests."], "structure": {"cell": {"a": 4.079, "b": 7.131, "c": 6.657}, "sites": [["Mg", "2a", 0, 0.0864, 0], ["Zn", "2a", 0, 0.4209, 0.499], ["Se", "2a", 0, 0.0958, 0.6168], ["Se", "2a", 0, 0.4262, 0.129]], "relaxed_in": "r²SCAN+rVV10", "starting_structure": "a calculated one from the Alexandria database", "slab": {"atoms": 24, "thickness_A": 21.4, "surface_cell": {"a": 4.08, "b": 6.66, "gamma": 90.0}}}, "values": {"mean_surface_energy_J_per_m2": 0.55, "ionisation_energy_eV": [6.39, 6.19], "electron_affinity_eV": [3.88, 3.69], "ionisation_energy_hse06_eV": [6.71, 6.51], "electron_affinity_hse06_eV": [3.69, 3.5], "filled_surface_states_above_valence_top_eV": 0.15, "mean_tensile_surface_stress_averaged_over_directions_N_per_m": 0.2, "outer_atoms_move_out_from_slab_middle_A": [{"Zn": -0.56, "Se": 0.17}, {"Mg": -0.5, "Se": 0.18}]}, "ground_state": {"method": "r²SCAN+rVV10", "program": "dft", "energy_above_hull_meV_per_atom": 27, "magnetic_order": "none"}, "run_times": {"this_property": ["The learned potential PET-OMat, first guess at the structure, which DFT may not use (8 atoms): 12 s on 4 vCPUs (Intel Xeon).", "The learned potential PET-OMat, screening and relaxations of candidate slabs, 3 runs (at most 128 atoms): from 31 s (1 face) to 2.6 min (13 faces) on 16 vCPUs, summing to 4.1 min.", "r²SCAN+rVV10 relaxation in a fixed cell, 6 runs (cell with vacuum): from 16 s (16 atoms, 12 k-points, 4 steps) to 34 s (40 atoms, 9 k-points, 4 steps) on 16 vCPUs (AMD EPYC), summing to 2.5 min.", "r²SCAN+rVV10 single point, 6 runs (cell with vacuum): from 19 s (24 atoms, 20 k-points) to 32 s (40 atoms, 12 k-points) on 16 vCPUs (AMD EPYC), summing to 2.5 min.", "r²SCAN+rVV10 single point, 7 runs: from 13 s (8 atoms, 80 k-points) to 36 s (16 atoms, 20 k-points, cell with vacuum) on 4 vCPUs (AMD EPYC), summing to 2.4 min.", "r²SCAN+rVV10 single point with band energies, 3 runs (cell with vacuum): from 41 s (24 atoms, 20 k-points, bands at 26 k-points) to 48 s (40 atoms, 12 k-points, bands at 16 k-points) on 16 vCPUs (AMD EPYC), summing to 2.3 min.", "r²SCAN+rVV10 single point with band energies, 2 runs (8 atoms, 54 k-points, bands at 1 k-point): 11 s each on 4 vCPUs (AMD EPYC).", "HSE06 single point (8 atoms, 54 k-points): 14 s on 16 vCPUs (AMD EPYC).", "HSE06 single point, 3 runs (cell with vacuum): from 94 s (16 atoms, 6 k-points) to 5.4 min (24 atoms, 4 k-points) on 16 vCPUs (AMD EPYC), summing to 11 min.", "Together these used 6.3 vCPU-hours.", "These runs were for 3 cuts of its faces together."]}}